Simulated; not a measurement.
{"formula": "Ti2GaN", "space_group": "P6_3/mmc", "property": "core-level shift in X-ray photoemission", "of": {"line": "N 1s", "reference": "TiN, in space group 225"}, "method": {"name": "r²SCAN without spin–orbit coupling, with a core electron lifted to the Fermi level on one atom in a supercell of 72 atoms, and the valence electrons relaxed (ΔSCF). Our own script subtracts the reference crystal's result", "program": "VASP 6.6.1", "known_error": "In our tests on 43 lines of metals it missed the measured shifts by 0.3 eV on average, and Pd's and Pt's in intermetallics were about 0.6 too high."}, "notes": ["A positive shift is a higher binding energy than the reference's. The initial-state part is from the level's depth in the ground state, and the screening part is positive where the hole is screened less well than in the reference. Satellites, vibrations and surfaces are left out.", "The level's depth is from the crystal's own cell, and the screening part from two runs of the supercell with the same settings, with the hole and without. There the hole's atom is a species of its own, and the others may have softer PAW files.", "The reference was calculated at its measured structure."], "values": {"binding_energy_from_the_fermi_level_eV": 397.48, "binding_energy_shift_eV": 0.31, "initial_state_part_eV": 0.18, "screening_part_eV": 0.13, "counted_from": "the Fermi level", "reference_counted_from": "the Fermi level"}, "structure": {"cell": {"a": 2.998, "c": 13.253}, "sites": [["Ti", "4f", "1/3", "2/3", 0.5869], ["Ga", "2c", "1/3", "2/3", 0.25], ["N", "2a", 0, 0, 0]], "relaxed_in": "r²SCAN", "starting_structure": "a calculated one from the Materials Project"}, "ground_state": {"method": "r²SCAN", "program": "our DFT code", "energy_above_hull_meV_per_atom": 0, "magnetic_order": "none"}, "run_times": {"this_property": ["VASP, r²SCAN ground state with its core levels, 2 runs: 46 s (2 atoms, 22×22×22 k-mesh) and 90 s (8 atoms, 1,156 k-points) on 16 vCPUs.", "VASP, r²SCAN ΔSCF core-level binding energy from a ground state and a core-hole run, 2 runs: 6.1 min (54 atoms, 4×4×4 k-mesh) and 20 min (72 atoms, 48 k-points) on 16 vCPUs (AMD EPYC).", "Together these used 7.6 vCPU-hours.", "Its runs, timed or not, include those on its reference."]}}